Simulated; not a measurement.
{"title": "GaCH₃(g) + H* → GaH(CH₃)*, at a surface Ge atom next to Ge on H-covered Si(001)-2×1", "sort": "insertion in a surface bond", "process": "epitaxy on Si from the vapour, or its doping, pretreatment or contamination", "equation": "GaCH₃(g) + H* → GaH(CH₃)*", "surface": "H-covered Si(001)-2×1: rows of dimers, eight to a cell. Each dangling bond bears H. The site is the two atoms of one dimer (Ge and Ge), which each bear H. The step takes place at the first of those two atoms. In the equation, * marks a group on the surface.", "molecules": ["monomethylgallium"], "series": [{"series": "insertion in a surface bond, as the reaction changes (crystal: Si; face: (001)-2×1; cover of the other sites: H; at a surface Ge atom next to Ge)", "what_changes": "the reaction", "here": "GaCH₃(g) + H* → GaH(CH₃)*"}, {"series": "insertion in a surface bond, as the site's atoms change (reaction: GaCH₃(g) + H* → GaH(CH₃)*; crystal: Si; face: (001)-2×1; cover of the other sites: H)", "what_changes": "the site's atoms", "here": "at a surface Ge atom next to Ge"}], "method": {"slab": "The slab has 7 atomic layers, and was built at the bulk's r²SCAN+rVV10 lattice constants. Its lowest two layers are held, as is the underside's ending of H. The top's reconstruction and cover were chosen, and weren't tested against others. For this record DFT relaxed all but the 64 held atoms of the slab's 160 (Ge₂Si₁₁₀H₄₈), in a periodic cell of 15.37 by 15.37 Å at 90° (2.36 nm²) that is 27.5 Å high. Any DFT that went into making the slab beforehand, as for its lattice constants, was done in our DFT code, another plane-wave PAW code.", "dft": "Plane-wave PAW DFT in VASP 6.6.1, with a cutoff of 500 eV, the single k-point (0.25, 0.25), Gaussian smearing of 0.02 eV and a dipole correction. Each gas is one molecule in a box, at the same cutoff. The PAW datasets are VASP's C_GW_new, Ga_d, Ge_d, H_GW and Si, whose projectors are applied in real space on slabs. Structures were converged on r²SCAN+rVV10's own forces, to 0.03 eV/Å unless a doubt says otherwise, by our optimiser, in which a learned potential only chooses the next point. Each energy is then a single point from a fresh start, with its total moment held at a whole number. Where a closed shell on a slab had orbitals that polarise easily, or a narrow gap, a start with opposed moments was tried too, and a triplet if that won, if the gap was narrow or, in r²SCAN+rVV10, if one atom had filled and empty levels close together. A molecule with a small gap was tried at other total moments. Other methods began from r²SCAN+rVV10's moments, and on a slab kept an open shell's total. The lowest state is given, and that search can miss a lower one. The values in HSE06-D3(BJ), rev-vdW-DF2 and RPBE are such single points on r²SCAN+rVV10's structures, and not those methods' own minima or saddles. RPBE has no dispersion term, so can put a state that dispersion binds, as it does a large adsorbed molecule, far too high. Short launches in RPBE start each run, seed its spins, and print the charges of r²SCAN+rVV10's orbitals, which they then hold still. Their energies and forces, of which VASP can warn, aren't used.", "search": "Paths were searched with the potential PET-MAD (PET-MAD-S 1.6, learned from r²SCAN without spin), with D3(BJ) added. From 1 choice of reacting atoms it relaxed 137 poses with the bonds half made, tried to climb from 18 of them to saddles, and drove the bonds from 10 other starts, and found 11 paths, repeats included. 6 of the lowest paths were then tried in DFT. The record gives one that runs downhill from the gas if there is one, and otherwise the lowest, preferring those without side reactions. Each saddle has a negative curvature in DFT, and was followed down on both sides. A lower path, or another reaction altogether, may exist. Any barrier between the gas and the path's start wasn't searched for in DFT.", "clusters": "A value “on a cluster” is the slab's in HSE06-D3(BJ), plus the named method's less HSE06-D3(BJ)'s on CH27GaGe2Si11, which is cut from each structure around the reacting atoms, with H on its 18 cut bonds. A gas is its own cluster. Those runs are PySCF's, all-electron and scalar-relativistic (X2C), with density fitting and no counterpoise correction. The functionals are in x2c-TZVPPall with added diffuse functions, and the VV10 and rVV10 terms are evaluated on densities that were converged without them. Whatever the cluster leaves out, such as most of a molecule's binding by dispersion, stays the hybrid's. As a test of the cut, the change from r²SCAN+rVV10 to HSE06-D3(BJ) in the barrier differs by 0.00 eV between cluster and slab, or 0% of that value. In six other cases, ωB97M-V's values on a cluster lay a mean 0.07 eV (6%) from its values on the whole slab in our DFT code, mostly binding more, and 0.19 eV (25%) for one adsorption.", "zero_point_terms": "They are harmonic, from the vibrations of 11 atoms at and around the reacting bonds, with all the others held. Each is for r²SCAN+rVV10's own states, and needn't suit a method whose value is between others. DFT's are from central differences of 0.03 Å, which soften the turning of an X–H, so that a free H₂'s or HF's reads up to about 200i cm⁻¹. "}, "known_errors": ["This sort of step hasn't been checked against measurements. Where 17 of our saddles' energies from the gas were set against experiments, mostly for small molecules on silicon and metals, r²SCAN+rVV10 was off by 0.38 eV on average (70% of their mean size), and too low in 16. On the same structures the error was 0.30 eV (55%) in rev-vdW-DF2, 0.28 eV (51%) in RPBE. These checks, and any counts of repeated searches, are from calculations in our DFT code, another code. On our DFT code's structures for 81 cases, VASP's barriers and energies differed from that code's by a mean 0.016 eV in r²SCAN+rVV10 (1.4% of their mean size), by 0.009 eV or less in HSE06-D3(BJ) and RPBE (under 1%), and by 0.031 eV in rev-vdW-DF2 (3%). In the 38 quickest of 64 cases that were repeated whole, r²SCAN+rVV10's values differed by a median 0.013 eV (1%). But three of those searches ended with another path or site, and had values up to fourfold, or 1.5 eV, apart.", "In 94 random steps of this kind, a second search with two to four times the tries found a path more than 0.1 eV lower, or one with no barrier, in 6, where barriers averaged 1.0 eV. Six slower ones hadn't ended, and neither search can find a mechanism that wasn't among its routes.", "In our DFT code, a finer k-mesh moved barriers and reaction energies by under 0.01 eV on average (under 1%), and by 0.17 eV at most.", "Energies are electronic ones, extrapolated to no smearing, with no zero-point, thermal or entropy terms and no spin–orbit coupling. They hold for this slab and coverage, and the slab's size wasn't varied for this case."], "reacting_bonds": {"site_and_mechanism": "the Ga atom enters the Ge–H bond", "bonds_to_form": ["Ga161–Ge11", "Ga161–H159"], "bonds_to_break": ["Ge11–H159"]}, "outcome": "One saddle was found on the path.", "values": [{"quantity": "barrier", "definition": "The energy of the saddle less that of the path's start.", "eV": {"r²SCAN+rVV10": 0.65, "HSE06-D3(BJ)": 0.86, "rev-vdW-DF2": 0.61, "RPBE": 0.81, "ωB97M-V on a cluster": 1.18}, "agreement": "The slab's 3 methods with dispersion span 0.25 eV, or 38% of r²SCAN+rVV10's value.", "zero_point_term_to_add_eV": {"r²SCAN+rVV10": -0.02}}, {"quantity": "saddle's energy from the gas", "definition": "The energy of the saddle less that of the reactants apart. It's negative where the saddle lies below the gas's level.", "eV": {"r²SCAN+rVV10": -0.03, "HSE06-D3(BJ)": 0.05, "rev-vdW-DF2": 0.02, "RPBE": 0.78, "ωB97M-V on a cluster": 0.69}, "agreement": "The slab's 3 methods with dispersion lie on both sides of zero, and span 0.08 eV. ωB97M-V on a cluster has the opposite sign to r²SCAN+rVV10.", "zero_point_term_to_add_eV": {"r²SCAN+rVV10": 0.02}}, {"quantity": "reverse barrier", "definition": "The energy of the saddle less that of the path's end.", "eV": {"r²SCAN+rVV10": 1.51, "HSE06-D3(BJ)": 1.61, "rev-vdW-DF2": 1.32, "RPBE": 1.63, "ωB97M-V on a cluster": 2.03}, "agreement": "The slab's 3 methods with dispersion span 0.29 eV, or 19% of r²SCAN+rVV10's value.", "zero_point_term_to_add_eV": {"r²SCAN+rVV10": -0.04}}, {"quantity": "adsorption energy", "definition": "The energy of the path's start less that of the reactants apart. It's negative where the gas binds, before it reacts. Only places near the reacting sites were searched.", "eV": {"r²SCAN+rVV10": -0.68, "HSE06-D3(BJ)": -0.81, "rev-vdW-DF2": -0.6, "RPBE": -0.03, "ωB97M-V on a cluster": -0.5}, "agreement": "The slab's 3 methods with dispersion agree on the sign, and span 0.21 eV, or 31% of r²SCAN+rVV10's value.", "zero_point_term_to_add_eV": {"r²SCAN+rVV10": 0.04}}, {"quantity": "reaction energy", "definition": "The energy of the path's end less that of the reactants apart. It's negative where the step releases energy. The product is the minimum in which this path ends, and may not be the lowest.", "eV": {"r²SCAN+rVV10": -1.55, "HSE06-D3(BJ)": -1.56, "rev-vdW-DF2": -1.3, "RPBE": -0.85, "ωB97M-V on a cluster": -1.34}, "agreement": "The slab's 3 methods with dispersion agree on the sign, and span 0.26 eV, or 17% of r²SCAN+rVV10's value. RPBE, without dispersion, has the same sign as r²SCAN+rVV10.", "zero_point_term_to_add_eV": {"r²SCAN+rVV10": 0.06}}], "rate_constants": {"about": "log₁₀ of rates in s⁻¹ over one saddle at one site, by harmonic transition-state theory. Each takes its method's energies, and r²SCAN+rVV10's quantum vibrations of the atoms that the zero-point terms cover, with those under 50 cm⁻¹ raised to that. The spread is that of the methods with dispersion. It isn't the whole error, since tunnelling, other paths, anharmonic motion and the other atoms' entropy are left out. None is given where a barrier is too low for the theory, or from a molecule that the method binds by under 3kT. They haven't been checked against measurements, and aren't rates of growth or etching.", "tables": [{"of": "From the gas over the saddle. It's for a free site and an ideal gas at 1 Torr, and holds while adsorbed molecules mostly desorb again. None is given where they would mostly fill the site.", "rates": [{"celsius": 400, "log10_per_second": {"r²SCAN+rVV10": 2.2, "HSE06-D3(BJ)": 1.5, "rev-vdW-DF2": 1.8, "RPBE": -3.9, "ωB97M-V on a cluster": -3.2}, "spread_in_decades": 5.4}, {"celsius": 600, "log10_per_second": {"r²SCAN+rVV10": 2.3, "HSE06-D3(BJ)": 1.8, "rev-vdW-DF2": 2.0, "RPBE": -2.4, "ωB97M-V on a cluster": -1.8}, "spread_in_decades": 4.1}, {"celsius": 800, "log10_per_second": {"r²SCAN+rVV10": 2.5, "HSE06-D3(BJ)": 2.1, "rev-vdW-DF2": 2.2, "RPBE": -1.4, "ωB97M-V on a cluster": -0.9}, "spread_in_decades": 3.4}, {"celsius": 1000, "log10_per_second": {"r²SCAN+rVV10": 2.6, "HSE06-D3(BJ)": 2.3, "rev-vdW-DF2": 2.4, "RPBE": -0.6, "ωB97M-V on a cluster": -0.3}, "spread_in_decades": 2.9}]}, {"of": "From the path's start over the saddle. The molecule can desorb instead, so this doesn't rank gases by how readily they react.", "rates": [{"celsius": 400, "log10_per_second": {"r²SCAN+rVV10": 7.3, "HSE06-D3(BJ)": 5.7, "rev-vdW-DF2": 7.5, "RPBE": null, "ωB97M-V on a cluster": 3.3}, "spread_in_decades": 4.2}, {"celsius": 600, "log10_per_second": {"r²SCAN+rVV10": 8.4, "HSE06-D3(BJ)": 7.1, "rev-vdW-DF2": 8.6, "RPBE": null, "ωB97M-V on a cluster": 5.3}, "spread_in_decades": 3.3}, {"celsius": 800, "log10_per_second": {"r²SCAN+rVV10": 9.0, "HSE06-D3(BJ)": 8.1, "rev-vdW-DF2": 9.2, "RPBE": null, "ωB97M-V on a cluster": 6.5}, "spread_in_decades": 2.7}, {"celsius": 1000, "log10_per_second": {"r²SCAN+rVV10": 9.5, "HSE06-D3(BJ)": 8.7, "rev-vdW-DF2": 9.6, "RPBE": null, "ωB97M-V on a cluster": 7.4}, "spread_in_decades": 2.2}]}, {"of": "Backwards from the path's end over the saddle.", "rates": [{"celsius": 400, "log10_per_second": {"r²SCAN+rVV10": 1.4, "HSE06-D3(BJ)": 0.6, "rev-vdW-DF2": 2.8, "RPBE": 0.5, "ωB97M-V on a cluster": -2.5}, "spread_in_decades": 5.3}, {"celsius": 600, "log10_per_second": {"r²SCAN+rVV10": 3.9, "HSE06-D3(BJ)": 3.4, "rev-vdW-DF2": 5.0, "RPBE": 3.2, "ωB97M-V on a cluster": 1.0}, "spread_in_decades": 4.0}, {"celsius": 800, "log10_per_second": {"r²SCAN+rVV10": 5.5, "HSE06-D3(BJ)": 5.1, "rev-vdW-DF2": 6.4, "RPBE": 5.0, "ωB97M-V on a cluster": 3.1}, "spread_in_decades": 3.3}, {"celsius": 1000, "log10_per_second": {"r²SCAN+rVV10": 6.6, "HSE06-D3(BJ)": 6.3, "rev-vdW-DF2": 7.4, "RPBE": 6.2, "ωB97M-V on a cluster": 4.6}, "spread_in_decades": 2.8}]}]}, "notes": ["HSE06-D3(BJ)'s exact exchange is on VASP's coarser grid (PRECFOCK = Fast). "], "states": {"about": "All of these are r²SCAN+rVV10's, unless a key names another method. An atom's number is its place in the cell, and a bonded neighbour is any atom within about 1.3 times the sum of the covalent radii, which at a saddle can be a mere contact. Energies count from the surface before the step, with any arriving gas far away. An imaginary wavenumber is from DFT's curvature along a direction that the optimiser's model gave, so its size is roughly a lower limit. Stiff vibrations are the harmonic ones above 1300 cm⁻¹, of the atoms around the reacting bonds alone. A slab's gap and edges are those of the whole thin slab at its k-points, surface states and underside included, so they aren't the material's own. Those points omit Γ, so they can overstate even the slab's gap, and serve only to compare states. Where a molecule has no bound empty level, its LUMO is a state of its box. The dipole is the whole cell's, and is positive where its positive end is on top. Bader's charges are left out where their basins were doubtful, and on a slab with covalent bonds between like atoms, where their signs can mislead. Hirshfeld's are on another scale, and are usually several times smaller. ", "in_order": [{"state": "the surface before the step", "is": "a minimum", "lengths_Å": {"Ge11–H159": 1.54}, "stiff_vibrations_per_cm": [2061, 2067], "bonded_neighbours_Å": {"Ge11": "H159 1.54, Si23 2.39, Si27 2.39, Ge12 2.49", "H159": "Ge11 1.54"}, "hirshfeld_charges_e": {"Ge11": 0.06, "H159": -0.06}, "gap_eV": {"r²SCAN+rVV10": 1.99, "HSE06-D3(BJ)": 2.42}, "band_edges_from_the_vacuum_eV": {"r²SCAN+rVV10": {"highest_filled": -5.38, "lowest_empty": -3.39}, "HSE06-D3(BJ)": {"highest_filled": -5.61, "lowest_empty": -3.19}}, "dipole_e_Å": 0.21}, {"state": "the arriving gas", "is": "a molecule of GaCH₃", "stiff_vibrations_per_cm": [1416, 1419, 2982, 3070, 3071], "bonded_neighbours_Å": {"Ga161": "C162 2.02"}, "hirshfeld_charges_e": {"Ga161": 0.22}, "homo_lumo_gap_eV": {"r²SCAN+rVV10": 3.08, "HSE06-D3(BJ)": 3.62}}, {"state": "the path's start", "is": "a minimum", "energy_eV": -0.68, "lengths_Å": {"Ga161–Ge11": 3.43, "Ga161–H159": 2.92, "Ge11–H159": 1.55}, "stiff_vibrations_per_cm": [1420, 1422, 2010, 2062, 3009, 3102, 3108], "bonded_neighbours_Å": {"Ge11": "H159 1.55, Si27 2.39, Si23 2.40, Ge12 2.49", "H159": "Ge11 1.55", "Ga161": "C162 2.00, Si23 2.90, Si22 3.00"}, "hirshfeld_charges_e": {"Ge11": 0.05, "H159": -0.06, "Ga161": 0.29}, "gap_eV": {"r²SCAN+rVV10": 1.43, "HSE06-D3(BJ)": 1.78}, "dipole_e_Å": 0.33, "other_bonds_since_the_reactants": "Si22–Ga161 and Si23–Ga161 formed"}, {"state": "the saddle", "is": "a saddle", "energy_eV": -0.03, "lengths_Å": {"Ga161–Ge11": 2.88, "Ga161–H159": 1.64, "Ge11–H159": 1.92}, "angles_deg": {"H159–Ge11–Ga161": 33, "Ge11–H159–Ga161": 108}, "imaginary_wavenumber_per_cm": 424, "stiff_vibrations_per_cm": [1422, 1431, 1505, 2050, 3030, 3119, 3150], "bonded_neighbours_Å": {"Ge11": "H159 1.92, Si27 2.43, Si23 2.49, Ge12 2.57, Ga161 2.88", "H159": "Ga161 1.64, Ge11 1.92", "Ga161": "H159 1.64, C162 1.98, Si23 2.78, Si22 2.95, Ge11 2.88"}, "hirshfeld_charges_e": {"Ge11": 0.02, "H159": -0.08, "Ga161": 0.27}, "gap_eV": {"r²SCAN+rVV10": 0.95, "HSE06-D3(BJ)": 1.23}, "dipole_e_Å": 0.29, "other_bonds_since_the_reactants": "Si22–Ga161 and Si23–Ga161 formed"}, {"state": "the path's end", "is": "a minimum", "energy_eV": -1.55, "lengths_Å": {"Ga161–Ge11": 2.43, "Ga161–H159": 1.56, "Ge11–H159": 3.46}, "stiff_vibrations_per_cm": [1424, 1431, 1941, 2052, 3009, 3091, 3119], "bonded_neighbours_Å": {"Ge11": "Si23 2.40, Si27 2.41, Ga161 2.43, Ge12 2.51", "H159": "Ga161 1.56", "Ga161": "H159 1.56, C162 1.96, Ge11 2.43"}, "hirshfeld_charges_e": {"Ge11": -0.05, "H159": -0.12, "Ga161": 0.35}, "gap_eV": {"r²SCAN+rVV10": 1.98, "HSE06-D3(BJ)": 2.42}, "dipole_e_Å": 0.33}]}, "structures": {"about": "Positions in Å of the reacting groups and the atoms that hold them, with the vacuum along +z. The slab is periodic in its plane, so two bonded atoms may be printed a cell apart. The minima and saddles are r²SCAN+rVV10's.", "the path's start": "Ge11 8.38 7.71 15.03; Ge12 10.87 7.69 15.02; Si22 3.81 5.76 13.83; Si23 7.71 5.74 13.83; Si27 7.79 9.64 13.75; H159 7.82 7.74 16.47; Ga161 5.83 5.64 16.04; C162 5.90 5.55 18.04; H163 5.13 6.18 18.48; H164 5.73 4.52 18.36; H165 6.88 5.87 18.41", "the saddle": "Ge11 8.39 7.74 15.23; Ge12 10.95 7.74 15.05; Si22 3.75 5.76 13.79; Si23 7.72 5.77 13.85; Si27 7.84 9.58 13.75; H159 6.58 7.97 15.83; Ga161 5.83 6.51 15.75; C162 5.82 5.31 17.32; H163 4.94 5.57 17.92; H164 5.76 4.26 17.04; H165 6.72 5.48 17.91", "the path's end": "Ge11 8.31 7.68 15.09; Ge12 10.83 7.69 15.03; Si22 3.74 5.76 13.77; Si23 7.79 5.76 13.75; Si27 7.80 9.62 13.76; H159 7.36 8.94 18.16; Ga161 7.17 7.71 17.23; C162 6.05 6.18 17.71; H163 5.22 6.48 18.35; H164 5.66 5.67 16.82; H165 6.67 5.46 18.26"}, "run_times": ["relaxations with the learned potential PET-MAD and D3(BJ) (160 atoms): 36 s on 8 vCPUs (AMD EPYC).", "search for the step's paths with the learned potential PET-MAD and D3(BJ) (165 atoms): 3,313 s on 16 vCPUs (AMD EPYC).", "single points of a molecule or a capped cluster in HSE06-D3(BJ), ωB97M-V, r²SCAN+rVV10, in a triple-zeta basis, in PySCF (37 atoms): 527 s on 16 vCPUs (AMD EPYC).", "single points of a molecule or a capped cluster in HSE06-D3(BJ), ωB97M-V, r²SCAN+rVV10, in a triple-zeta basis, in PySCF (5 atoms): 18 s on 8 vCPUs (AMD EPYC).", "single points of a molecule or a capped cluster in HSE06-D3(BJ), ωB97M-V, r²SCAN+rVV10, in a triple-zeta basis, in PySCF, 3 runs (42 atoms): 539 to 561 s each on 32 vCPUs (AMD EPYC, Intel Xeon)."]}